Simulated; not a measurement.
{"formula": "Cu3Au3Zn", "space_group": "P6_3/m", "property": "relaxed structure and formation energy", "method": {"name": "r²SCAN", "program": "dft", "known_error": "On alloys and other crystals with few anions or none in our tests, it missed measured formation enthalpies by 0.05 eV per atom and volumes by 1.5% on average. Its competing phases and elements may have used any of our builds. Put on one zero, their energies agreed within 0.13 meV per atom in nine of ten, but about one magnetic run in fifty ended in another state."}, "notes": ["A learned potential took the relaxation's first steps, and DFT finished it. No distortion of lower symmetry was looked for, except any that an order of spins or orbitals brings, so the crystal may be unstable against one.", "The values with spin–orbit coupling rest on a further run, with no atom moved. All the others leave it out.", "The hull is built from a list of measured and predicted phases of these elements, in the same method. Most of those were relaxed by a learned potential and then loosely by DFT, which in a few left the potential's cell as it was.", "In our tests the cohesive energies of 22 transition metals missed by 0.4 eV per atom on average, and a compound carries its elements' errors in proportion.", "The states at the Fermi level are averaged over about 0.1 eV.", "The formation energy is relative to fcc Cu, fcc Au and hcp Zn.", "Our list of phases has no other structure of this formula, so none was compared."], "structure": {"cell": {"a": 7.301, "c": 4.391}, "sites": [["Cu", "6h", 0.0449, 0.2205, 0.25], ["Au", "6h", 0.4525, 0.3622, 0.25], ["Zn", "2c", "1/3", "2/3", 0.25]], "relaxed_in": "r²SCAN", "before_relaxation": {"source": "a calculated one from the Alexandria database", "space_group": "P6_3/m", "cell": {"a": 7.419, "c": 4.425}, "sites": [["Cu", "6h", 0.0453, 0.2203, 0.25], ["Au", "6h", 0.453, 0.3619, 0.25], ["Zn", "2c", "1/3", "2/3", 0.25]]}}, "values": {"formation_energy_eV_per_atom": -0.09, "energy_above_hull_meV_per_atom": 17, "cohesive_energy_eV_per_atom": 3.44, "band_gap_eV": 0.0, "states_at_fermi_level_per_eV_per_atom": 0.26, "unenhanced_sommerfeld_coefficient_mJ_per_K2_per_mol_of_atoms": 0.62, "density_g_per_cm3": 13.87, "volume_Å3_per_atom": 14.48, "magnetic_order": "none", "formation_energy_with_spin_orbit_eV_per_atom": -0.099, "band_gap_with_spin_orbit_eV": 0.0, "states_at_fermi_level_with_spin_orbit_per_eV_per_atom": 0.27, "dimensions_of_bonding": 3, "is_polar": false, "nearest_neighbours_Å": {"Cu–Cu": 2.55, "Cu–Au": 2.62, "Au–Zn": 2.76}, "neighbours": {"Cu": "6 Cu (2 at 2.55 and 4 at 2.64 Å), 5 Au at 2.62 to 3.01 Å and 1 Zn at 2.86 Å [anticuboctahedron]", "Au": "5 Cu at 2.62 to 3.01 Å, 3 Zn at 2.76 Å and 4 Au (2 at 2.82 and 2 at 2.91 Å) [anticuboctahedron]", "Zn": "9 Au at 2.76 Å and 3 Cu at 2.86 Å [anticuboctahedron]"}, "lowest_mixture_of_other_formulas": [{"formula": "CuAu2Zn", "space_group": "Fm-3m", "share_of_atoms": 0.571, "formation_energy_eV_per_atom": -0.153, "structure_is_from": "the Materials Project"}, {"formula": "Cu3Au", "space_group": "Pm-3m", "share_of_atoms": 0.286, "formation_energy_eV_per_atom": -0.041, "structure_is_from": "the Materials Project"}, {"formula": "CuAu", "space_group": "P4/mmm", "share_of_atoms": 0.143, "formation_energy_eV_per_atom": -0.055, "structure_is_from": "the Materials Project"}], "energy_above_that_mixture_meV_per_atom": 17}, "notes_on_the_results": {"notes": ["No lower state came from starting with parallel spins."]}, "run_times": {"relaxation_and_ground_state": ["The learned potential PET-MAD, first guess at the structure, which DFT may not use (14 atoms): 12 s on 4 vCPUs (AMD EPYC).", "r²SCAN single point, 4 runs (14 atoms): from 15 s (200 k-points, light settings) to 30 s (200 k-points, spin-polarised, light settings) on 4 vCPUs (Intel Xeon), summing to 89 s.", "r²SCAN single point (14 atoms, 539 k-points): 7 s on 16 vCPUs (AMD EPYC).", "r²SCAN relaxation (14 atoms, 225 k-points, 5 steps): 9 s on 16 vCPUs (AMD EPYC).", "r²SCAN single point with band energies (14 atoms, 324 k-points, bands at 146 k-points): 14 s on 16 vCPUs (AMD EPYC).", "r²SCAN single point with density of states (14 atoms, 112 k-points, 896-point k-mesh for the density of states): 10 s on 16 vCPUs (AMD EPYC).", "r²SCAN+SOC single point with density of states (14 atoms, 112 k-points, 896-point k-mesh for the density of states): 28 s on 16 vCPUs (AMD EPYC).", "Together these used 25 vCPU-minutes."]}}